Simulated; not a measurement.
{"material": "amorphous Zr₀.₆Si₀.₄O₂ on monolayer WS₂", "family": "amorphous insulators on monolayer channels", "design": {"channel": "WS2", "host": "Zr", "guest": "Si", "share": 0.4, "nitrogen": 0}, "what": "one periodic stack of amorphous Zr₀.₆Si₀.₄O₂ and monolayer WS₂, with two interfaces", "formula": "W12Zr24H8O84S24Si16", "method": "A stack is periodic, with one perfect trigonal prismatic sheet of 12 formula units between the two faces of a film of the insulator. The film was melted and quenched alone by the learned potential PET-MAD, with every mass set to 25 u, and four hydrogens on each face, which extra anions balance (two H₂O in an oxide). Restraints kept it within 21 Å, the anions apart, and each hydrogen on an anion near its face. That potential, with D3's dispersion, laid the sheet on the film and set the stack's height. Then r²SCAN+rVV10 relaxed its atoms for up to about eight steps at Γ, and r²SCAN at one other k-point lined up the sheet and the film's middle by the potentials at their atoms. The insulator's edges are medians over 6 cells of the glass alone, which PET-MAD quenched and r²SCAN relaxed. They are from PBE0 with 1/ε∞ of exact exchange, in one snapshot of PET-MAD's zero-point and 300 K vibrations. The sheet is cut from the 2H crystal, as r²SCAN+rVV10 relaxes that. Its edges are the free sheet's in HSE06, each moved as spin–orbit coupling moves r²SCAN's. The code is our DFT code, but for the crystal, the spin–orbit shifts and the glass's ε∞, which are VASP's.", "check_against_measurements": {"summary": "This method failed its check, against 20 barriers for holes by photoemission on MoS₂ and WS₂ of one or more layers. A change of insulator was 1.31 eV off (root mean square), where 0.5 was allowed and predicting no change gives 1.28. The values were 1.0 eV off, and the worst, one each of TiO₂ and ZnO, 2.5 eV. Three changes of channel on silica were 0.95 eV off, against 0.57. Six conduction edges by internal photoemission were from 0.4 eV too low to 1.4 eV too high. These figures are from before hydrogen was tethered to the anions in the melt. The channel's gap, which the barrier for electrons subtracts, is unchecked, as are the density, the permittivity and the bonds.", "properties": {}}, "caveats": ["The barriers rest on the dipoles of the film's faces, which the potential and the assumed amount of hydrogen set, and the standard errors leave that out. The potential feels no long-range field, and nothing keeps a film unpolarised. So a stack's barriers are for the film's middle, between faces whose own can differ by 2 eV. An insulator that is grown on a sheet may meet it quite differently, and its screening of the sheet's gap isn't included.", "A stack has a gap if r²SCAN gives it over 0.3 eV at its one k-point. The others are averaged in, and the mean is unsound if they are the majority.", "By our own rule, a cell is partly crystallised if its cations' strongest Bragg peak is over half a perfect crystal's. Glassy ones have 0.15 to 0.4 of it, and some lie between.", "The hybrid's gaps of these glasses can miss those of real films by about 2 eV either way. Silica's is 9.9 eV against a measured 8.9 (Afanas'ev and Stesmans, 2000).", "The quick quench leaves defects in some films, such as molecules of water, or silicon with under four anions."], "against_photoemission": "This very pair wasn't compared. In the check's ZrO₂ on monolayer WS₂, the barrier for holes is 0.57 eV below one group's measured value. This design may miss by another amount.", "this_stack": {"electron_barrier_ev": 1.243, "hole_barrier_ev": 3.389, "r2scan_gap_at_one_k_point_ev": 2.484}, "mean_of_all_stacks": {"electron_barrier_ev": 1.64, "hole_barrier_ev": 2.997, "percent_with_a_gap": 100.0}, "partly_crystallised": false, "strongest_bragg_peak_of_the_cations": 0.244, "closest_pair_across_without_hydrogen": {"atoms": "S–O", "angstrom": 3.06}, "hydrogens_on_no_anion": 0, "oxygens_with_two_or_more_hydrogens": 0, "silicons_with_under_four_anions": 0, "quench_ps": 14.1, "structure_from_learned_potential": {"lattice_angstrom": [[10.97, 0.0, 0.0], [-5.485, 9.5, 0.0], [0.0, 0.0, 26.641]], "sites_fractional": [["W", 0.1458, 0.6629, 0.0515], ["S", 0.8135, 0.3297, 0.9931], ["S", 0.8136, 0.3302, 0.1105], ["W", 0.3141, 0.9964, 0.0513], ["S", 0.9796, 0.6634, 0.9929], ["S", 0.9795, 0.663, 0.1099], ["W", 0.147, 0.1637, 0.0519], ["S", 0.8131, 0.8298, 0.9934], ["S", 0.8144, 0.831, 0.1106], ["W", 0.3146, 0.4966, 0.0525], ["S", 0.9804, 0.1634, 0.9932], ["S", 0.9797, 0.1645, 0.1099], ["W", 0.4801, 0.8297, 0.0518], ["S", 0.148, 0.4958, 0.9941], ["S", 0.1462, 0.4972, 0.1105], ["W", 0.4804, 0.33, 0.0523], ["S", 0.1468, 0.9966, 0.9932], ["S", 0.1476, 0.9957, 0.1097], ["W", 0.6467, 0.663, 0.0522], ["S", 0.3138, 0.3299, 0.9936], ["S", 0.3129, 0.3291, 0.111], ["W", 0.8136, 0.9967, 0.0519], ["S", 0.4803, 0.6631, 0.9936], ["S", 0.4804, 0.6648, 0.1109], ["W", 0.647, 0.1634, 0.052], ["S", 0.3134, 0.8292, 0.9927], ["S", 0.312, 0.829, 0.1091], ["W", 0.813, 0.4964, 0.0516], ["S", 0.4809, 0.1639, 0.9933], ["S", 0.4798, 0.1621, 0.1105], ["W", 0.9794, 0.8292, 0.0517], ["S", 0.6463, 0.4965, 0.9933], ["S", 0.6474, 0.4968, 0.1109], ["W", 0.9797, 0.33, 0.0518], ["S", 0.6472, 0.9968, 0.9934], ["S", 0.6467, 0.9968, 0.1104], ["Si", 0.5942, 0.5111, 0.3081], ["O", 0.5787, 0.9892, 0.7723], ["O", 0.8206, 0.4741, 0.4737], ["Zr", 0.3725, 0.9168, 0.7856], ["O", 0.3004, 0.8253, 0.8623], ["Zr", 0.4418, 0.2488, 0.5946], ["O", 0.319, 0.7895, 0.6243], ["O", 0.3722, 0.3003, 0.6621], ["O", 0.4234, 0.659, 0.6849], ["O", 0.2745, 0.8913, 0.3847], ["Zr", 0.7185, 0.0973, 0.7225], ["O", 0.4237, 0.902, 0.2093], ["O", 0.5848, 0.2586, 0.727], ["Si", 0.6966, 0.7603, 0.4247], ["Zr", 0.6448, 0.4097, 0.4236], ["Zr", 0.5125, 0.0479, 0.4832], ["O", 0.5803, 0.6645, 0.7873], ["O", 0.5791, 0.2277, 0.5313], ["O", 0.7905, 0.2554, 0.7866], ["O", 0.3183, 0.1523, 0.3775], ["O", 0.8893, 0.47, 0.2478], ["O", 0.8262, 0.8825, 0.393], ["O", 0.3785, 0.392, 0.7705], ["O", 0.3161, 0.0577, 0.4689], ["O", 0.452, 0.658, 0.5259], ["O", 0.9862, 0.0625, 0.302], ["O", 0.1385, 0.7791, 0.7852], ["O", 0.0314, 0.064, 0.2054], ["Zr", 0.9043, 0.7366, 0.3558], ["O", 0.0229, 0.6625, 0.4034], ["O", 0.8025, 0.1443, 0.3515], ["O", 0.0116, 0.6991, 0.3038], ["Zr", 0.4006, 0.2304, 0.755], ["O", 0.1945, 0.3975, 0.6943], ["Si", 0.7296, 0.7241, 0.7597], ["O", 0.1178, 0.3061, 0.358], ["Zr", 0.9673, 0.0011, 0.7154], ["O", 0.0076, 0.1423, 0.5448], ["Zr", 0.0202, 0.3774, 0.7427], ["O", 0.9436, 0.3716, 0.5207], ["O", 0.2297, 0.6091, 0.3708], ["Si", 0.4005, 0.9384, 0.6555], ["O", 0.243, 0.1458, 0.5699], ["O", 0.1164, 0.7176, 0.2142], ["O", 0.4613, 0.4286, 0.5603], ["O", 0.7112, 0.8051, 0.4872], ["O", 0.6778, 0.8029, 0.5804], ["O", 0.5794, 0.3743, 0.8129], ["Si", 0.3036, 0.1822, 0.437], ["Zr", 0.623, 0.807, 0.6546], ["O", 0.0476, 0.5423, 0.8888], ["Zr", 0.1489, 0.625, 0.8266], ["O", 0.6708, 0.2285, 0.4273], ["O", 0.3469, 0.7132, 0.7914], ["O", 0.4457, 0.5079, 0.3156], ["Zr", 0.4608, 0.9958, 0.2742], ["O", 0.1707, 0.4596, 0.794], ["O", 0.6228, 0.4182, 0.3516], ["O", 0.2912, 0.0063, 0.2954], ["O", 0.9353, 0.1677, 0.7422], ["Si", 0.0834, 0.091, 0.5853], ["O", 0.1842, 0.3011, 0.2575], ["Si", 0.7429, 0.1345, 0.4074], ["O", 0.8098, 0.636, 0.7732], ["O", 0.0966, 0.5737, 0.6973], ["Zr", 0.7401, 0.4156, 0.7663], ["Si", 0.5946, 0.806, 0.529], ["O", 0.25, 0.4088, 0.4998], ["O", 0.0136, 0.8551, 0.6954], ["O", 0.1473, 0.1695, 0.4418], ["O", 0.9847, 0.9225, 0.5909], ["O", 0.792, 0.9827, 0.6787], ["O", 0.8306, 0.2993, 0.6902], ["O", 0.4502, 0.3279, 0.4484], ["Zr", 0.2414, 0.4504, 0.3089], ["Zr", 0.24, 0.5925, 0.6453], ["O", 0.4782, 0.8771, 0.3255], ["O", 0.5619, 0.9626, 0.6654], ["O", 0.733, 0.6674, 0.3151], ["O", 0.3546, 0.0836, 0.8034], ["O", 0.9133, 0.2079, 0.2454], ["O", 0.0919, 0.6548, 0.5011], ["O", 0.5855, 0.9474, 0.5271], ["Zr", 0.7745, 0.4044, 0.5525], ["O", 0.5937, 0.4486, 0.2529], ["O", 0.7962, 0.5957, 0.5557], ["O", 0.6601, 0.345, 0.622], ["O", 0.9189, 0.4593, 0.61], ["O", 0.1528, 0.5538, 0.2745], ["Si", 0.8057, 0.4074, 0.6549], ["Si", 0.24, 0.9963, 0.352], ["O", 0.4117, 0.0662, 0.6236], ["Zr", 0.1615, 0.8278, 0.4564], ["Si", 0.0616, 0.5407, 0.3829], ["O", 0.5388, 0.7157, 0.4099], ["O", 0.6301, 0.18, 0.2734], ["O", 0.6931, 0.7126, 0.6987], ["Zr", 0.9897, 0.1015, 0.3735], ["O", 0.7345, 0.6324, 0.4205], ["O", 0.2665, 0.4879, 0.5916], ["O", 0.0855, 0.1585, 0.6419], ["Si", 0.0409, 0.6066, 0.2615], ["Zr", 0.0104, 0.6952, 0.7274], ["O", 0.9367, 0.4371, 0.347], ["O", 0.1825, 0.1547, 0.7267], ["O", 0.0057, 0.8512, 0.4854], ["Zr", 0.3839, 0.5696, 0.7584], ["Zr", 0.0538, 0.2681, 0.4875], ["O", 0.6003, 0.9869, 0.423], ["Si", 0.0309, 0.1606, 0.2521], ["Zr", 0.4159, 0.7986, 0.3921], ["Si", 0.2172, 0.264, 0.6792], ["O", 0.8438, 0.8876, 0.7713], ["Zr", 0.8653, 0.7896, 0.5385], ["Si", 0.3625, 0.4917, 0.544], ["O", 0.8182, 0.5226, 0.6952], ["O", 0.9611, 0.5117, 0.7804], ["O", 0.3293, 0.9213, 0.7103], ["Si", 0.9815, 0.5014, 0.4813], ["Zr", 0.8308, 0.2925, 0.2886], ["O", 0.8807, 0.1506, 0.4387], ["O", 0.0734, 0.9408, 0.3658], ["O", 0.3587, 0.8456, 0.466], ["O", 0.0438, 0.4507, 0.4355], ["H", 0.6825, 0.4567, 0.2432], ["H", 0.1224, 0.0983, 0.1904], ["H", 0.0886, 0.7879, 0.2126], ["H", 0.3303, 0.8212, 0.2044], ["H", 0.7739, 0.2072, 0.8181], ["H", 0.264, 0.8701, 0.8838], ["H", 0.0618, 0.5234, 0.9229], ["H", 0.558, 0.4461, 0.823]]}, "structure_after_r2scan": {"lattice_angstrom": [[10.97, 0.0, 0.0], [-5.485, 9.5, 0.0], [0.0, 0.0, 26.641]], "sites_fractional": [["W", 0.0968, 0.6213, 0.0499], ["S", 0.7643, 0.288, 0.991], ["S", 0.7633, 0.2873, 0.109], ["W", 0.2647, 0.9547, 0.0492], ["S", 0.9302, 0.6206, 0.9907], ["S", 0.9303, 0.6212, 0.1088], ["W", 0.0973, 0.1212, 0.05], ["S", 0.7639, 0.7873, 0.9907], ["S", 0.7645, 0.7882, 0.1086], ["W", 0.2651, 0.4546, 0.0507], ["S", 0.9311, 0.1217, 0.9909], ["S", 0.9296, 0.1206, 0.1086], ["W", 0.4313, 0.7878, 0.0495], ["S", 0.0978, 0.4531, 0.9926], ["S", 0.0969, 0.4547, 0.1093], ["W", 0.4309, 0.2876, 0.0499], ["S", 0.0972, 0.9548, 0.9907], ["S", 0.0981, 0.9533, 0.1081], ["W", 0.5975, 0.6212, 0.0499], ["S", 0.2643, 0.2883, 0.9913], ["S", 0.2644, 0.2871, 0.1092], ["W", 0.7643, 0.9544, 0.0494], ["S", 0.4304, 0.6202, 0.991], ["S", 0.4318, 0.6224, 0.1091], ["W", 0.5975, 0.121, 0.0497], ["S", 0.264, 0.7872, 0.9906], ["S", 0.2644, 0.7879, 0.1077], ["W", 0.764, 0.4544, 0.0499], ["S", 0.4315, 0.1218, 0.9906], ["S", 0.4307, 0.1206, 0.1086], ["W", 0.9304, 0.7872, 0.0495], ["S", 0.5973, 0.4544, 0.991], ["S", 0.5974, 0.4545, 0.1089], ["W", 0.9297, 0.2869, 0.0502], ["S", 0.5976, 0.9546, 0.9905], ["S", 0.5982, 0.9545, 0.1083], ["Si", 0.6071, 0.5235, 0.3106], ["O", 0.5993, 0.0039, 0.7752], ["O", 0.8371, 0.4872, 0.475], ["Zr", 0.3944, 0.9391, 0.7872], ["O", 0.3312, 0.8367, 0.8591], ["Zr", 0.4521, 0.2598, 0.5908], ["O", 0.3043, 0.8057, 0.6383], ["O", 0.3769, 0.2956, 0.6584], ["O", 0.4273, 0.6678, 0.682], ["O", 0.2887, 0.9035, 0.3857], ["Zr", 0.7302, 0.1111, 0.7234], ["O", 0.422, 0.9092, 0.2086], ["O", 0.6113, 0.2612, 0.7285], ["Si", 0.7102, 0.7733, 0.4257], ["Zr", 0.658, 0.4221, 0.4259], ["Zr", 0.5261, 0.0607, 0.4835], ["O", 0.5969, 0.668, 0.8028], ["O", 0.5932, 0.2459, 0.5296], ["O", 0.8111, 0.2679, 0.7885], ["O", 0.3313, 0.1646, 0.3786], ["O", 0.8968, 0.4788, 0.2496], ["O", 0.8397, 0.8948, 0.3941], ["O", 0.4129, 0.41, 0.7498], ["O", 0.3289, 0.0705, 0.4696], ["O", 0.4688, 0.673, 0.5215], ["O", 0.0021, 0.0745, 0.303], ["O", 0.1649, 0.7958, 0.7807], ["O", 0.0486, 0.0767, 0.2066], ["Zr", 0.9183, 0.7473, 0.3569], ["O", 0.0363, 0.6732, 0.4045], ["O", 0.8153, 0.1542, 0.3522], ["O", 0.0229, 0.7089, 0.305], ["Zr", 0.4169, 0.2293, 0.7484], ["O", 0.1923, 0.3984, 0.6878], ["Si", 0.7394, 0.733, 0.7695], ["O", 0.1291, 0.3175, 0.3593], ["Zr", 0.9787, 0.0114, 0.7191], ["O", 0.017, 0.1524, 0.546], ["Zr", 0.0381, 0.3876, 0.7427], ["O", 0.9597, 0.3857, 0.5225], ["O", 0.2415, 0.6198, 0.3719], ["Si", 0.4139, 0.9649, 0.6581], ["O", 0.2527, 0.1539, 0.5674], ["O", 0.1225, 0.7236, 0.2142], ["O", 0.4682, 0.4421, 0.5602], ["O", 0.7273, 0.8226, 0.488], ["O", 0.6847, 0.8113, 0.5822], ["O", 0.5903, 0.3839, 0.8116], ["Si", 0.3165, 0.1951, 0.438], ["Zr", 0.6294, 0.8141, 0.6572], ["O", 0.0923, 0.562, 0.8853], ["Zr", 0.1802, 0.6398, 0.8217], ["O", 0.6853, 0.2412, 0.428], ["O", 0.3699, 0.7363, 0.7806], ["O", 0.4585, 0.5193, 0.3185], ["Zr", 0.4705, 0.0037, 0.2733], ["O", 0.2052, 0.4776, 0.7889], ["O", 0.6373, 0.4313, 0.3542], ["O", 0.3051, 0.0184, 0.2966], ["O", 0.9463, 0.1767, 0.7431], ["Si", 0.0938, 0.0975, 0.585], ["O", 0.1984, 0.3141, 0.2594], ["Si", 0.7558, 0.146, 0.408], ["O", 0.8246, 0.6461, 0.7761], ["O", 0.0988, 0.5787, 0.6991], ["Zr", 0.7556, 0.4233, 0.7697], ["Si", 0.6092, 0.8205, 0.5297], ["O", 0.2606, 0.423, 0.4993], ["O", 0.0123, 0.858, 0.6969], ["O", 0.1597, 0.1808, 0.443], ["O", 0.9967, 0.9284, 0.5896], ["O", 0.7988, 0.9845, 0.6825], ["O", 0.852, 0.3114, 0.6896], ["O", 0.4616, 0.3421, 0.4495], ["Zr", 0.2543, 0.4626, 0.3103], ["Zr", 0.2408, 0.6032, 0.6464], ["O", 0.487, 0.8843, 0.3253], ["O", 0.5675, 0.9682, 0.6672], ["O", 0.745, 0.6802, 0.3181], ["O", 0.3737, 0.1042, 0.8046], ["O", 0.927, 0.2183, 0.2464], ["O", 0.1087, 0.6677, 0.5018], ["O", 0.6007, 0.9624, 0.528], ["Zr", 0.7899, 0.4166, 0.5535], ["O", 0.6067, 0.462, 0.2553], ["O", 0.8027, 0.6036, 0.5565], ["O", 0.674, 0.3522, 0.6223], ["O", 0.9339, 0.4784, 0.6119], ["O", 0.1603, 0.5622, 0.2759], ["Si", 0.8182, 0.417, 0.6563], ["Si", 0.2537, 0.0084, 0.3531], ["O", 0.4324, 0.0771, 0.6165], ["Zr", 0.1752, 0.84, 0.457], ["Si", 0.073, 0.5502, 0.3837], ["O", 0.5529, 0.7287, 0.4104], ["O", 0.6414, 0.1881, 0.275], ["O", 0.6681, 0.7115, 0.7121], ["Zr", 0.0026, 0.1127, 0.374], ["O", 0.7471, 0.6449, 0.4237], ["O", 0.2833, 0.52, 0.5889], ["O", 0.095, 0.1572, 0.6424], ["Si", 0.0496, 0.6157, 0.2621], ["Zr", 0.0157, 0.702, 0.7296], ["O", 0.946, 0.4455, 0.3487], ["O", 0.1928, 0.1652, 0.7277], ["O", 0.017, 0.8602, 0.4849], ["Zr", 0.4268, 0.594, 0.7566], ["Zr", 0.0656, 0.2783, 0.4883], ["O", 0.6121, 0.9988, 0.4232], ["Si", 0.0458, 0.1725, 0.2528], ["Zr", 0.4285, 0.8094, 0.3921], ["Si", 0.2274, 0.2707, 0.6787], ["O", 0.8572, 0.897, 0.7759], ["Zr", 0.8758, 0.7974, 0.5377], ["Si", 0.3745, 0.5103, 0.5426], ["O", 0.8234, 0.5271, 0.6979], ["O", 0.9805, 0.5231, 0.7824], ["O", 0.3709, 0.0021, 0.7126], ["Si", 0.9974, 0.5142, 0.4823], ["Zr", 0.8426, 0.3014, 0.2892], ["O", 0.892, 0.1613, 0.4399], ["O", 0.0872, 0.9517, 0.3676], ["O", 0.3726, 0.8593, 0.4671], ["O", 0.0566, 0.461, 0.4364], ["H", 0.6937, 0.4672, 0.2449], ["H", 0.1365, 0.1155, 0.1889], ["H", 0.0839, 0.7838, 0.2073], ["H", 0.3264, 0.8327, 0.2026], ["H", 0.7988, 0.2171, 0.8193], ["H", 0.3005, 0.8679, 0.8878], ["H", 0.0991, 0.5358, 0.9193], ["H", 0.571, 0.4544, 0.8252]]}, "definitions": "The barrier for holes is the channel's valence edge less the insulator's, and that for electrons is the insulator's conduction edge less the channel's. By our own rule, the glass's valence edge passes over one filled level for every 20 anions, which in oxides usually puts it 0.2 to 0.7 eV under the highest, and with nitrogen can put it further. Its conduction edge passes over up to as many empty levels that are spread over fewer than ten atoms.", "run_times": ["r²SCAN and HSE06 on the channel in our DFT code, 2 runs (3 to 12 atoms): 22 to 28 s each on 16 vCPUs (AMD EPYC, Intel Xeon).", "melt, quench and vibrations of the glass with PET-MAD, 6 runs (105 atoms): 1,181 to 1,304 s each on 4 vCPUs (Intel Xeon).", "r²SCAN relaxation of the glass in our DFT code, 6 runs (105 atoms): 92 to 478 s each on 16 vCPUs (AMD EPYC, Intel Xeon).", "levels of the glass in our DFT code, once with HSE06 and twice with dielectric-dependent PBE0, 6 runs (105 atoms): 206 to 408 s each on 16 vCPUs (AMD EPYC, Intel Xeon).", "melt and quench of the film with PET-MAD, 16 runs (132 atoms): 2,262 to 4,418 s each on 4 vCPUs (AMD EPYC).", "relaxation of the sheet on the film with PET-MAD and D3, 16 runs (168 atoms): 488 to 730 s each on 4 vCPUs (AMD EPYC).", "r²SCAN+rVV10 relaxation of the stack in our DFT code, 16 runs (168 atoms): 62 to 149 s each on 16 vCPUs (AMD EPYC)."]}